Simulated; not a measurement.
{"formula": "NiCrF6", "space_group": "R-3", "property": "band gap", "method": {"name": "HSE06, without phonons or spin–orbit coupling", "program": "dft", "known_error": "In our tests on 44 magnetic insulators of 3d metals, HSE06 missed the measured gap, mostly an edge of absorption, by 0.7 eV on average, and was usually too wide."}, "notes": ["The least direct gap is taken within one spin.", "HSE06's band edges were sought on its k-mesh, at points where the ground state's bands lie at or near their edges, and where its own levels pointed to a narrower gap. So a place that symmetry doesn't fix is usually taken from those bands, and is only rough.", "Excitations within a partly filled d shell can absorb light far below this gap.", "Coordinates of k are in the reciprocal axes of the conventional cell.", "The remaining notes are on the crystal's structure and ground state.", "r²SCAN+U can choose the wrong magnetic order, or give one to a crystal that really has none."], "values": {"band_gap_eV": 2.51, "gap_type": "indirect", "valence_top_at": "zone-boundary point k = (0, 0.5, 1)", "conduction_bottom_at": "zone-boundary point k = (0, 0, 1.5)", "least_direct_gap_eV": 2.62, "least_direct_gap_at": "near k = (0, 0.14, 0.5)", "sizes_of_the_largest_moments_within_atomic_spheres_μB": {"Ni": 1.77, "Cr": 1.63}}, "structure": {"cell": {"a": 4.943, "c": 13.256}, "sites": [["Ni", "3a", 0, 0, 0], ["Cr", "3b", 0, 0, 0.5], ["F", "18f", 0.0176, 0.3814, 0.2466]], "relaxed_in": "r²SCAN+U (U = 2.4 eV on Ni and 1 eV on Cr)", "starting_structure": "a calculated one from the Materials Project"}, "ground_state": {"method": "r²SCAN+U", "program": "dft", "energy_above_hull_meV_per_atom": 0, "band_gap_eV": 1.06, "magnetic_order": "ferrimagnetic"}, "notes_on_the_results": {"notes": ["Both edges belong to the spin of the negative moments."]}, "run_times": {"this_property": ["HSE06 single point with band energies (8 atoms, 98 k-points, bands at 6 k-points, spin-polarised): 29 s on 16 vCPUs (AMD EPYC)."]}}